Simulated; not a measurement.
{"formula": "TlCrBr4", "space_group": "C2/c", "property": "magnetic ordering temperature, exchange couplings and magnons", "method": {"name": "r²SCAN+U+rVV10 (U = 1 eV on Cr) fit to collinear orders' energies, with a classical Monte Carlo", "program": "The DFT code and UppASD 6.0.2", "known_error": "On oxides and fluorides with a U it was mostly too low, and came within a quarter of the measured ordering temperature for 7 of 9 in our first test but only 1 of 11 in a second, where it gave 0.1 to 2 times the measured one, and it was far too high for a ferromagnetic iodide."}, "notes": ["These values belong to the calculated collinear order, which may well not be the real one, and another order would have others.", "The couplings are from the energies of collinear orders, with the relaxed crystal held. 10 runs were made, in cells of up to 24 atoms. The k-meshes have 12 to 24 points.", "The Curie–Weiss temperature is much rougher than an ordering temperature, and can have the wrong sign where couplings compete.", "A coupling's neighbours are the number of such pairs that an atom of its first site has, on average.", "With the same couplings, quantum spins S would have mean-field and Curie–Weiss temperatures (S + 1)/S times as large as these classical ones.", "With a U the couplings and magnons may still be too strong. Classical spins order too low, which can hide that in the temperature.", "The values leave out spin–orbit coupling.", "The remaining notes are on the crystal's structure and ground state.", "In our tests on five chlorides and bromides, the gap in r²SCAN with a U was up to 1.5 eV too narrow.", "r²SCAN+U+rVV10 can choose the wrong magnetic order, or give one to a crystal that really has none."], "caution": "Some of these results are doubtful; see the notes after them.", "structure": {"cell": {"a": 9.536, "b": 13.665, "c": 6.334, "beta": 116.35}, "sites": [["Tl", "4e", 0, 0.1473, 0.25], ["Cr", "4e", 0, 0.5722, 0.25], ["Br", "8f", 0.1718, 0.4428, 0.186], ["Br", "8f", 0.1568, 0.2965, 0.6893]], "relaxed_in": "r²SCAN+U+rVV10 (U = 1 eV on Cr)", "starting_structure": "a calculated one from the Alexandria database"}, "values": {"curie_temperature_K": 17, "mean_field_temperature_K": 52, "curie_weiss_temperature_K": 52, "model_keeps_the_order": true, "magnon_bandwidth_meV": 18, "spin_wave_stiffness_meV_Å2": 13, "exchange_stiffness_pJ_per_m": 0.09, "mean_spins_with_what_they_induce_μB": {"Cr": 3.0}, "chief_couplings": [{"pair": "Cr–Cr", "distance_Å": 3.73, "neighbours": 2, "J_meV": 6.38}, {"pair": "Cr–Cr", "distance_Å": 6.56, "neighbours": 2, "J_meV": 0.4}]}, "ground_state": {"method": "r²SCAN+U+rVV10", "program": "dft", "energy_above_hull_meV_per_atom": 65, "magnetic_order": "ferromagnetic", "kind_of_order_is_decided_in_this_method": false}, "notes_on_the_results": {"notes": ["They are fitted to E = −Σ J e·e over pairs of unit vectors, so a positive J favours parallel spins. There are 3 couplings, out to 6.6 Å, which take in those of longer bonds. Of the couplings, 1 is too small to tell from none, and taken as none. The fit misses the energies by 0.41 meV per spin, where those energies span 14 meV per spin. So large a misfit could hide weak couplings that matter, so the results are rough.", "All of one atom's couplings add up to: Cr +13.6 meV.", "In the model this order is stable against every small turn, so no spiral, canting or other order lies lower.", "The magnons are from linear spin-wave theory without anisotropy. Their stiffness is the geometric mean of three principal values that run from 4.8 to 43 meV Å².", "The remaining notes are on the crystal's structure and ground state.", "The crystal's relaxation moved far from the starting structure.", "The magnetic order is undecided, since the lowest states are too close to rank with confidence.", "The gap depends on the order: in r²SCAN+U+rVV10 and on the same k-points, another state, with opposed spins and no net moment, has a gap that is 0.06 eV wider."]}, "run_times": {"this_property": ["r²SCAN+U+rVV10 single point, 2 runs (12 atoms, 24 k-points, spin-polarised): 8 to 10 s each on 4 vCPUs (AMD EPYC).", "r²SCAN+U+rVV10 single point, 8 runs (24 atoms, spin-polarised): from 8 s (12 k-points) to 21 s (18 k-points) on 16 vCPUs (Intel Xeon), summing to 99 s.", "UppASD, classical Heisenberg Monte Carlo temperature scan with the model's ground state and spin waves (2 spins and 4 couplings per cell, supercells of some thousands of spins): 26 s on 16 vCPUs (AMD EPYC).", "Together these used 35 vCPU-minutes."]}}